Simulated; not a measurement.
{"formula": "CaCoOS", "space_group": "P6_3mc", "property": "a calculation that gave no result", "of": {"calculation": "magnetocrystalline anisotropy", "settings": {"functional": "r2SCAN", "self-consistent": false}}, "method": {"name": "magnetocrystalline anisotropy, for the crystal as relaxed in r²SCAN", "program": "dft"}, "notes": ["The remaining notes are on the crystal's structure and ground state.", "r²SCAN can choose the wrong magnetic order, or give one to a crystal that really has none."], "caution": "The crystal's structure or ground state is in some doubt; see the notes after the results.", "structure": {"cell": {"a": 3.744, "c": 10.954}, "sites": [["Ca", "2b", "1/3", "2/3", 0], ["Co", "2a", 0, 0, 0.2341], ["O", "2a", 0, 0, 0.0641], ["S", "2b", "1/3", "2/3", 0.307]], "relaxed_in": "r²SCAN", "starting_structure": "a calculated one from the Open Quantum Materials Database"}, "ground_state": {"method": "r²SCAN", "program": "dft", "energy_above_hull_meV_per_atom": 0, "magnetic_order": "antiferromagnetic"}, "notes_on_the_results": {"notes": ["The anisotropy is not settled, since the spins' response to spin–orbit coupling comes out unstable. An unstable response may be the method's fault, or the calculated collinear order may be no minimum.", "The remaining notes are on the crystal's structure and ground state.", "A non-collinear magnetic order, of which none was calculated, is likely to be lower.", "Without a U, the gap in r²SCAN of a compound with moments on an open d shell can be several times too narrow."]}, "run_times": {"this_calculation": ["r²SCAN single point with force-theorem magnetic anisotropy, stopped by an error, 3 runs (32 atoms, 24 k-points, spin-polarised): 88 s to 2.7 min each on 16 vCPUs (AMD EPYC), summing to 5.6 min."]}}